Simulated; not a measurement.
{"formula": "Cs2Pu3O6", "space_group": "C2/m", "property": "magnetic ground state among collinear orders", "method": {"name": "r²SCAN+U (U = 1 eV on Pu)", "program": "dft", "known_error": "Our tests don't give its error for the magnetic order of a compound of Np or Pu, and it can choose the wrong order, or give one to a crystal that really has none."}, "notes": ["The moments are spins alone, and a site's is that within a sphere whose radius is about 0.4 of its atom's shortest bond.", "A label such as Pu1 counts that element's sites, in the structure's order.", "The values with spin–orbit coupling rest on a further run, with no atom moved and the spins started along c. All the others leave it out. A small change in an actinide's spin doesn't show that the coupling matters little.", "The moments on plutonium are the spins alone, without the orbital moment, which opposes the spin and is usually as large or larger. The real moments on plutonium, and their order, may be quite different, or they may vanish.", "The ground state's two gaps alone don't show whether spin–orbit coupling has inverted the bands."], "caution": "Some of these results are doubtful; see the notes after them.", "structure": {"cell": {"a": 6.255, "b": 10.772, "c": 7.267, "beta": 106.61}, "sites": [["Cs", "4g", 0, 0.168, 0], ["Pu", "2c", 0, 0, 0.5], ["Pu", "4h", 0, 0.3342, 0.5], ["O", "4i", 0.2596, 0, 0.3431], ["O", "8j", 0.2104, 0.1658, 0.6554]], "relaxed_in": "r²SCAN+U (U = 1 eV on Pu)", "starting_structure": "a calculated one from the Alexandria database"}, "values": {"magnetic_order": "ferromagnetic", "kind_of_order_is_decided_in_this_method": false, "net_moment_μB_per_formula_unit": 14.0, "magnetisation_T": 0.7, "site_moments_μB": {"Pu1": 3.76, "Pu2": 4.32, "O1": -0.08, "O2": -0.06}, "with_spin_orbit": {"sizes_of_spin_moments_μB": {"Pu": {"from": 3.59, "to": 4.15}}, "net_spin_moment_μB_per_formula_unit": 13.56}, "without_it_on_the_same_k_points": {"sizes_of_spin_moments_μB": {"Pu": {"from": 3.76, "to": 4.32}}, "net_spin_moment_μB_per_formula_unit": 14.0}, "list_of_orders": [{"order": "parallel spins", "energy_meV_per_magnetic_atom": 0}, {"order": "spins opposed in none of the Pu2–Pu2 pairs at 3.57 Å, none of the Pu1–Pu2 pairs at 3.59 Å and all at 7.26 Å", "energy_meV_per_magnetic_atom": 0.1}, {"order": "spins opposed in half of the Pu2–Pu2 pairs at 3.57 Å, half of the Pu1–Pu2 pairs at 3.59 Å and half at 7.26 Å", "energy_meV_per_magnetic_atom": 9.1}, {"order": "spins opposed in all of the Pu2–Pu2 pairs at 3.57 Å, none of the Pu1–Pu2 pairs at 3.59 Å and none at 7.26 Å", "energy_meV_per_magnetic_atom": 10.0}]}, "ground_state": {"method": "r²SCAN+U", "program": "dft", "energy_above_hull_meV_per_atom": 17}, "notes_on_the_results": {"notes": ["By their coarse meshes of k-points, the list's energies can be several meV off.", "The magnetic order is undecided, since the lowest states are too close to rank with confidence. One of them has opposed spins and no net moment, and the values are for another.", "This is the lowest state found from 18 collinear starts. The list's distances and energies, per Pu, are from rougher runs with fewer k-points, on the structure relaxed from parallel spins. With the full k-points, and relaxed only where that promised a gain, the best other state lies 0.1 meV per Pu higher. The list leaves out further states, from +10.0 up.", "An order of the f orbitals strains the crystal by up to 0.3% and shifts atoms by up to 0.01 Å, which is averaged out in the structure that is given.", "The electrons with a U may settle in several states, and this is the lowest that a search found in this cell. The orbitals with a U have less symmetry than the starting structure, and the atoms were free to follow."]}}